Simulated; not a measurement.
{"title": "Electromigration: the electrons' wind on Al as it jumps into a vacancy of CuAl", "method": "Plane-wave PAW DFT, at 570 eV with a Fermi–Dirac smearing of 0.1 eV and no spin–orbit coupling, in a cell of 100 sites at the cold lattice. r²SCAN relaxed this named jump's ends, from shaken starts, and its path, by a nudged elastic band of five images that also tried three routes to the side, and searched its start and top for lower electronic states. Other routes through the crystal weren't searched here. On a spline through that band, and with no further relaxation, 11 images gave self-consistent Hamiltonians on 4×4×4 k-points, which the program projected on s, p and d orbitals on 2×2×2. The highest energy is that of a parabola through the top three. The wind is from our own script, and not from that program. It sets each Hamiltonian into the infinite crystal, solves for the scattered waves at the Fermi level (broadened by 0.06 eV) to all orders, fills them as a current would with one relaxation time for all, and sums their work on the atom and its yielding neighbours. Between images it interpolates the Hamiltonians by a cubic, and takes more points of that wherever the force peaks. PBEsol, RPBE and LAK take the same path, scaled to each one's own volume of the crystal, and start from the same spin state. This is a jump in the bulk, whereas atoms in a thin line mostly move along its boundaries and faces. LAK's energies aren't given.", "our tests": "From cells of 64 sites to ones of 108 or 125, r²SCAN's K changed by 1 to 11% for the own atoms of Al, Cu and Mo, by 9 µΩ·cm (over half of a value near zero) for Rh's, and by 40% for Ni in NiAl. From about 100 sites to twice as many, it changed by 7% for that jump and by 4% for one of Al in CuAl2. Twice as many images changed it by 2% or less for Mn in Cu and Nb in Al3Nb, by 3 and 12 µΩ·cm (17% and nearly all, of values near zero) for Ir in IrAl and Rh in RhSi, and by 6 to 48% for Co in Cu, Rh, Ir, W and Co2Si, whose electronic state seems to switch on the way. A band of 11 images changed it by at most 5% in five crooked jumps, and twice the broadening raised Mo's by 11%. On unrelaxed jumps in PBEsol, a rough second route through the program's own linear response gave the force at the top within about 15% in Cu and Al and 35% in Mo. The single relaxation time is untested, and matters most where electrons and holes nearly cancel.", "lab check": "This method missed its lab check. Against 14 firmly measured effective charges times resistivities, nearly all in noble or simple metals, the main method had the wrong sign in 1 (sodium, whose cold cell distorted), and erred by a factor of 1.7 on average, with a wrong sign counted as tenfold. Against 14 less certain ones it had the wrong sign in 4, and the factor was 3.3. In transition metals its sign was wrong in 3 of 4. Most measurements include the direct force, and laboratories differ severalfold. We found none for Ru, Mo, Rh, Ir, W or a compound.", "host": {"formula": "CuAl", "structure": "space group C2/m", "space group": "C2/m (12)", "a, b and c in r²SCAN, Å": [11.977, 4.065, 6.856], "α, β and γ, degrees": [90.0, 124.9, 90.0]}, "jump": {"sites": "from the Al site 4i (number 2) to another", "length, Å": 2.9, "in units of a, b and c": [0.25, 0.0, 0.01], "its path, in r²SCAN": "With its copies this jump leads only among a few sites, so it carries no matter by itself. The path bends 0.7 Å off the straight line."}, "result": {"about": "K is the current's work over the whole jump, divided by the jump's length, the charge e and the current density. It's negative where the atom is pushed along the electrons' flow, towards the anode, and K over the metal's resistivity is the wind's part of this jump's effective charge Z*. The field's direct force isn't in it. An element's measured Z* combines all the jumps that carry it through the crystal, and a solute's also has the flow of vacancies around it.", "the wind's coefficient K, in µΩ·cm, for a current along the jump": {"r²SCAN": -65, "PBEsol": -60, "RPBE": -67, "LAK": -73}, "K with the Fermi level 0.05 eV lower and higher, in r²SCAN": [-65, -66], "direction": "As calculated, with the current along the jump, the wind pushes it along the electrons' flow in each method, and their range is 20% of their mean.", "the size of its mean force at 10 MA/cm², in r²SCAN, eV/µm": 0.065, "the highest energy over the start, with no current, eV": {"r²SCAN": 0.78, "PBEsol": 0.76, "RPBE": 0.67}, "rates": {"about": "The common logarithm of (kT/h) exp(−E/kT), per second, for this jump once the vacancy is there, with the highest energy as E. The prefactor is assumed, so it may be a power of ten or two off. In our tests, larger cells changed such barriers by up to 7%, or by up to about 2.5 powers of ten at 105 °C.", "105 °C": {"r²SCAN": 2.5, "PBEsol": 2.8, "RPBE": 4.0}, "400 °C": {"r²SCAN": 7.3, "PBEsol": 7.5, "RPBE": 8.1}}}, "along the path, in r²SCAN": {"the atom's progress along the jump at each image, Å": [-0.01, 0.27, 0.55, 0.84, 1.14, 1.47, 1.8, 2.11, 2.39, 2.66, 2.91], "energy at each image, eV": [0.0, 0.11, 0.35, 0.6, 0.75, 0.78, 0.71, 0.56, 0.33, 0.1, 0.0], "K in each stretch between images, µΩ·cm": [-48, -55, -75, -89, -90, -85, -79, -58, -29, -20], "its nearest atoms in r²SCAN, Å": {"at the start": ["2 Cu at 2.49", "4 Cu at 2.52", "1 Cu at 2.65", "1 Cu at 2.76", "1 Al at 2.87"], "at the top": ["2 Cu at 2.32"]}, "the whole defect's resistivity, µΩ·cm per at.%": {"by our script, with Ziman's formula, along the jump": {"at the start": 11.9, "at the middle image": 11.4}, "at the start, as a mean over directions": {"by that formula": 10.1, "by the program's own solver, in r²SCAN": 9.62}}}, "series": ["The electrons' wind on the host atoms in conductors for wiring"], "structures, in r²SCAN": {"crystal": {"primitive vectors, Å": [[0.0, -4.0646, 0.0], [-5.9887, 2.0323, 0.0005], [-2.067, 2.0323, -5.6235]], "atoms, Å": ["Al -4.0278 0 -2.8115", "Al -2.0112 -2.0323 -3.0278", "Al -6.0445 2.0323 -2.5952", "Al -1.4504 -2.0323 -0.0246", "Al -6.6052 2.0323 -5.5984", "Cu 0 0 0", "Cu -5.9096 0 -4.2724", "Cu -2.146 0 -1.3506", "Cu -3.792 -2.0323 -1.2823", "Cu -4.2636 2.0323 -4.3407"], "supercell, in primitive vectors": [[-2, 0, 1], [3, 0, 1], [1, 2, 0]]}, "the jump's two sites, Å": [[-1.4504, -2.0323, -0.0246], [1.4504, -2.0323, 0.0246]], "the atom and its nearest at the start, from its first site": ["Al -0.005 0 -0.011", "Cu 1.456 2.016 0.017", "Cu 1.455 -2.016 0.016", "Cu -0.703 2.033 -1.328", "Cu -0.704 -2.032 -1.328", "Cu -0.741 -2.027 1.295", "Cu -0.743 2.029 1.295", "Cu -2.343 0 -1.262", "Cu -2.393 0 1.376", "Al -0.495 0.001 2.818", "Al -0.558 0 -3.016", "Al 1.401 2.038 -2.54", "Al 1.4 -2.036 -2.542", "Al 1.52 2.023 2.585", "Al 1.521 -2.021 2.585", "Al -3.09 2.03 0.042", "Al -3.09 -2.028 0.041", "Al -0.001 4.06 -0.007", "Al -0.001 -4.061 -0.008", "Al 3.306 -0.001 -2.639"], "the atom and its nearest at the top, from its first site": ["Al 1.383 0.002 0.691", "Cu 1.462 2.207 -0.03", "Cu 1.462 -2.205 -0.03", "Al 1.508 2.066 2.623", "Al 1.508 -2.066 2.621", "Al -0.504 0 2.832", "Cu -0.704 1.956 1.252", "Cu -0.704 -1.954 1.248", "Cu 3.57 1.958 1.335", "Cu 3.572 -1.962 1.335", "Al 3.448 0 3.039", "Cu -0.697 1.999 -1.3", "Cu -0.696 -1.999 -1.301", "Cu 3.647 2.004 -1.227", "Cu 3.648 -2.005 -1.229", "Cu 1.363 0 4.33", "Al 1.393 2.025 -2.545", "Al 1.392 -2.024 -2.547", "Cu -2.395 0.001 1.368", "Al 3.339 0 -2.684", "Cu 5.248 0 1.297"]}, "run_times": ["r²SCAN relaxation of the perfect crystal (10 atoms): 43 s on 8 vCPUs (AMD EPYC).", "r²SCAN relaxations and nudged elastic band in the DFT code (99 atoms): 2,857 s on 16 vCPUs (AMD EPYC).", "r²SCAN single points along a jump, with their models in local orbitals, in the DFT code (99 atoms): 1,942 s on 32 vCPUs (AMD EPYC).", "PBEsol stresses of the perfect crystal, for its volume, in the DFT code (10 atoms): 108 s on 8 vCPUs (AMD EPYC).", "PBEsol single points along a jump, with their models in local orbitals, in the DFT code (99 atoms): 2,160 s on 32 vCPUs (Intel Xeon).", "RPBE stresses of the perfect crystal, for its volume, in the DFT code (10 atoms): 80 s on 8 vCPUs (AMD EPYC).", "RPBE single points along a jump, with their models in local orbitals, in the DFT code (99 atoms): 1,583 s on 32 vCPUs (Intel Xeon).", "LAK stresses of the perfect crystal, for its volume, in the DFT code (10 atoms): 170 s on 8 vCPUs (AMD EPYC).", "LAK single points along a jump, with their models in local orbitals, in the DFT code (99 atoms): 1,603 s on 32 vCPUs (AMD EPYC).", "r²SCAN residual resistivity in the DFT code (99 atoms): 287 s on 16 vCPUs (AMD EPYC)."]}